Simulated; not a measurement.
{"formula": "Ca5MgAg4", "space_group": "P4/mmm", "property": "Bader charges", "method": {"name": "r²SCAN, with Bader's analysis of the density", "program": "our DFT code", "known_error": "In our tests on over 100 crystals, our DFT code's and VASP's mean charges of an element differed by 0.01 e in the median, and by about 0.3 e at most, in perchlorates, where our DFT code's match a calculation with all the electrons."}, "notes": ["Sites are numbered by element in the order of the structure's list, and are given only where an element's atoms differ by 0.05 e or more.", "A Bader charge is not an oxidation state: in a salt it's usually smaller, and in an alloy it also counts how the atoms share the space.", "Our own script averages the atoms' charges, and gives any maximum of the density on a bond between two like atoms of a non-metal or metalloid to those atoms.", "Electrons between the atoms, as in an electride, count as an atom's unless the density has a maximum there."], "structure": {"cell": {"a": 3.688, "c": 19.289}, "sites": [["Ca", "1a", 0, 0, 0], ["Ca", "2g", 0, 0, 0.1911], ["Ca", "2g", 0, 0, 0.3812], ["Mg", "1d", 0.5, 0.5, 0.5], ["Ag", "2h", 0.5, 0.5, 0.0957], ["Ag", "2h", 0.5, 0.5, 0.2877]], "relaxed_in": "r²SCAN", "starting_structure": "a calculated one from the Alexandria database"}, "values": {"mean_charges_e": {"Ca": 1.31, "Mg": -0.94, "Ag": -1.4}, "charges_of_unlike_sites_e": {"Ca1": 1.34, "Ca2": 1.34, "Ca3": 1.26, "Ag1": -1.33, "Ag2": -1.47}, "mean_basin_volumes_Å3": {"Ca": 15.7, "Mg": 40.5, "Ag": 35.8}}, "ground_state": {"method": "r²SCAN", "program": "our DFT code", "energy_above_hull_meV_per_atom": 41, "magnetic_order": "none"}, "run_times": {"this_property": ["Our DFT code, r²SCAN single point with Bader charges (10 atoms, 507 k-points): 26 s on 4 vCPUs (AMD EPYC)."]}}